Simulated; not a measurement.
{"formula": "Li2CdPuCl8", "space_group": "P2/m", "property": "magnetic ordering temperature, exchange couplings and magnons", "method": {"name": "r²SCAN+U (U = 1 eV on Pu) fit to collinear orders' energies, with a classical Monte Carlo", "program": "The DFT code and UppASD 6.0.2", "known_error": "Our tests had too few crystals with such spins to give its error."}, "notes": ["These values belong to the calculated collinear order, which may well not be the real one, and another order would have others.", "The couplings are from the energies of collinear orders, with the relaxed crystal held. 14 runs were made, in cells of up to 24 atoms. The k-meshes have 16 to 27 points. The order's distortion, which is averaged out of the structure, is left out of these runs too. It lowers the calculated order, so the model can understate that order's stability and its ordering temperature.", "The Curie–Weiss temperature is much rougher than an ordering temperature, and can have the wrong sign where couplings compete.", "With the same couplings, quantum spins S would have mean-field and Curie–Weiss temperatures (S + 1)/S times as large as these classical ones.", "With a U the couplings and magnons may still be too strong. Classical spins order too low, which can hide that in the temperature.", "The remaining notes are on the crystal's structure and ground state.", "r²SCAN+U can choose the wrong magnetic order, or give one to a crystal that really has none."], "caution": "Some of these results are doubtful; see the notes after them.", "structure": {"cell": {"a": 6.033, "b": 7.934, "c": 6.235, "beta": 93.94}, "sites": [["Li", "2i", 0, 0.2235, 0], ["Cd", "1g", 0.5, 0, 0.5], ["Pu", "1h", 0.5, 0.5, 0.5], ["Cl", "2m", 0.2207, 0, 0.1807], ["Cl", "2n", 0.217, 0.5, 0.1708], ["Cl", "4o", 0.2761, 0.2577, 0.6749]], "relaxed_in": "r²SCAN+U (U = 1 eV on Pu)", "starting_structure": "a calculated one from the Alexandria database"}, "values": {"curie_temperature_K": null}, "ground_state": {"method": "r²SCAN+U", "program": "dft", "energy_above_hull_meV_per_atom": 32, "magnetic_order": "ferromagnetic", "kind_of_order_is_decided_in_this_method": false}, "notes_on_the_results": {"notes": ["Because of the f moments of Pu, none of the figures below is given as a value.", "They are fitted to E = −Σ J e·e over pairs of unit vectors, so a positive J favours parallel spins. There are 4 couplings, out to 8.4 Å, which take in those of longer bonds. Of the couplings, 1 is too small to tell from none, and taken as none. The fit misses the energies by 0.01 meV per spin, where those energies span 0.15 meV per spin. The spins are Pu 4.0 μB, by the orders' net moments. Spin–orbit coupling is left out, and the functional describes the f moments of Pu badly, so what follows may be far from the truth.", "The chief couplings in meV, each with the first atom's number of such neighbours: Pu–Pu +0.03 (2 at 6.03 Å), +0.04 (2 at 6.23 Å), −0.01 (2 at 8.37 Å).", "All of one atom's couplings add up to: Pu +0.12 meV.", "In the model this order is stable against every small turn, so no spiral, canting or other order lies lower.", "In a classical Monte Carlo (UppASD) it orders at 0.14 K, against 0.45 K in mean field. In one direction its order has next to no stiffness, since its layers or chains are hardly coupled or since couplings cancel, and a lone layer or chain of such spins never quite orders. So the Monte Carlo's figure is only an estimate: the temperature at which the order spreads across the finite sample that was simulated, or across one of its layers. Whether and where the real crystal orders would depend on its anisotropy and on quantum fluctuations, which are left out. The Curie–Weiss temperature is +0.45 K for these classical spins.", "Magnons, by UppASD's linear spin-wave theory without anisotropy: their band is 0.14 meV wide, and some spins twist almost freely, at least in one direction, so no stiffness is given for the long waves.", "The remaining notes are on the crystal's structure and ground state.", "The ground state's moments on plutonium are the spins alone, without the orbital moments that spin–orbit coupling brings. The real moments on plutonium, and their order, may be quite different, or they may vanish.", "The magnetic order is undecided, since the lowest states are too close to rank with confidence.", "The gap depends on the order: in r²SCAN+U and on the same k-points, another state, with opposed spins and no net moment, has a gap that is 0.06 eV wider.", "An order of the f orbitals strains the crystal by up to 0.5% and shifts atoms by up to 0.07 Å, which is averaged out in the structure that is given."]}, "run_times": {"this_property": ["r²SCAN+U single point, 12 runs (24 atoms, 16 k-points, spin-polarised): 83 s to 2.9 min each on 4 vCPUs (Intel Xeon), summing to 25 min.", "r²SCAN+U single point, 2 runs (24 atoms, 3×3×3 k-mesh, spin-polarised): 31 to 51 s each on 16 vCPUs (Intel Xeon).", "UppASD, classical Heisenberg Monte Carlo temperature scan with the model's ground state and spin waves (1 spin and 3 couplings per cell, supercells of some thousands of spins): 17 s on 16 vCPUs (Intel Xeon).", "Together these used 2.1 vCPU-hours."]}}